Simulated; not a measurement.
{"formula": "NbBr5", "space_group": "P-1", "property": "an insulator's quasiparticle gap, as photoemission measures it", "method": {"name": "G₀W₀, starting from the crystal as relaxed in r²SCAN+rVV10", "program": "dft", "settings": {"start": "HSE06"}, "as_run": ["G₀W₀ from HSE06, by the DFT code, on the structure that r²SCAN+rVV10 relaxed in the DFT code, with the screening's full dependence on frequency and without spin–orbit coupling or phonons."], "by_quantity": ["band gap, least direct gap: G₀W₀ from HSE06"], "in_general": "One step of many-body perturbation theory corrects a starting functional's band edges for screened exchange and correlation. Excitons, phonons and spin–orbit coupling, which usually lower absorption edges, are left out. Started from r²SCAN it averaged 0.1 eV above 24 simple solids' measured gaps, and started from HSE06 0.3, scattering by 0.2. From r²SCAN, shallow filled d levels left gaps too narrow, by 1.4 eV in CuCl and 0.5 in ZnO, probably partly because our basis is incomplete. The DFT code calculates the quasiparticle levels. Our own scripts extrapolate them in plane waves and k-points, interpolate the corrections onto the crystal's denser bands, and for heavy atoms may estimate spin–orbit coupling from its effect in r²SCAN."}, "notes": ["G₀W₀ from HSE06, by the DFT code, on the structure that r²SCAN+rVV10 relaxed in the DFT code, with the screening's full dependence on frequency and without spin–orbit coupling or phonons."], "caution": "Some of these results are doubtful; see the notes after them.", "values": {"band_gap_by_G₀W₀_from_HSE06_in_eV": 3.24, "least_direct_gap_by_G₀W₀_from_HSE06_in_eV": 3.32, "excess_of_the_least_direct_gap_over_the_band_gap_by_G₀W₀_from_HSE06_in_eV": 0.08}, "structure": {"cell": {"a": 6.485, "b": 7.067, "c": 9.614, "alpha": 108.93, "beta": 90.89, "gamma": 116.15}, "sites": [["Nb", "2i", 0.1073, 0.2225, 0.2236], ["Br", "2i", 0.0763, 0.8139, 0.5621], ["Br", "2i", 0.1236, 0.6156, 0.8516], ["Br", "2i", 0.2479, 0.1873, 0.9547], ["Br", "2i", 0.3105, 0.0051, 0.2484], ["Br", "2i", 0.4559, 0.5861, 0.3348]], "relaxed_in": "r²SCAN+rVV10", "starting_structure": "a measured one from the Crystallography Open Database"}, "notes_on_the_results": {"notes": ["Band gap by G₀W₀: 3.24 eV, indirect, from a point near k = (0.13, −0.09, 0) to a point near k = (0.28, 0.19, −0.35). The least direct gap is 3.32 eV, at a point near k = (−0.18, 0.09, 0.05). Here k is in the reciprocal axes of the conventional cell.", "In HSE06, G₀W₀'s two edge states lie 2.40 eV apart. With bare exact exchange in place of HSE06's exchange and correlation they would lie 9.8 eV apart, so screening takes back 6.6 eV. The quasiparticles' weights Z are 0.76 at the top and 0.76 at the bottom.", "Convergence: 18 k-points, with the screening and the empty bands cut off at 100 eV, give an unconverged 3.21 eV. Extrapolating the mesh, from 8 and 18 points, changes that by 0.00 eV. Extrapolating the basis, by runs with harder PAW files and cutoffs of up to 260 eV on a coarser mesh, from r²SCAN, and by a remainder that is fitted to higher cutoffs in small cells, changes it by +0.03 eV. An edge lies between the mesh's points, where the correction is interpolated. The numerical error is about ±0.06 eV, mostly from the basis.", "Spin–orbit coupling narrows r²SCAN's gap by 0.10 eV."], "on_the_method": {"caveats": ["An edge lies between the mesh's points, where the correction is interpolated. The numerical error is about ±0.06 eV, mostly from the basis."], "uncertainty_of_the_calculation": {"band gap": "0.06 eV"}}}, "run_times": {"this_calculation": ["G₀W₀@HSE06 quasiparticle energies with their ground state (12 atoms, 8 k-points, 883 bands, 100 eV screening cutoff): 1.8 min on 4 vCPUs (AMD EPYC).", "G₀W₀@HSE06 quasiparticle energies with their ground state (12 atoms, 18 k-points, 883 bands, 100 eV screening cutoff): 43 s on 16 vCPUs (AMD EPYC).", "G₀W₀@r²SCAN quasiparticle energies with their ground state, 2 runs (12 atoms, 4 k-points): 25 s (883 bands, 100 eV screening cutoff) and 55 s (996 bands, 105 eV screening cutoff) on 4 vCPUs (AMD EPYC).", "G₀W₀@r²SCAN quasiparticle energies with their ground state (12 atoms, 4 k-points, 1,867 bands, 165 eV screening cutoff): 49 s on 16 vCPUs (Intel Xeon).", "G₀W₀@r²SCAN quasiparticle energies with their ground state (12 atoms, 4 k-points, 3,597 bands, 260 eV screening cutoff): 78 s on 60 vCPUs (AMD EPYC).", "r²SCAN+rVV10 single point with band energies (12 atoms, 32 k-points, bands at 10 k-points): 8 s on 4 vCPUs (AMD EPYC).", "r²SCAN single point (12 atoms, 32 k-points): 10 s on 4 vCPUs (AMD EPYC).", "r²SCAN single point (12 atoms, 120 k-points): 6 s on 16 vCPUs (AMD EPYC).", "r²SCAN single point with band energies, 3 runs (12 atoms, 32 k-points): from 4 s (bands at 31 k-points) to 10 s (bands at 132 k-points) on 16 vCPUs, summing to 19 s.", "r²SCAN single point with band energies (12 atoms, 32 k-points, bands at 4 k-points): 8 s on 4 vCPUs (AMD EPYC).", "r²SCAN+SOC single point with band energies (12 atoms, 32 k-points, with a search for the band edges over many further k-points): 10 s on 16 vCPUs (AMD EPYC).", "Together these used 2.1 vCPU-hours."]}}